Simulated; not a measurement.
{"formula": "Zr2Co2Pd", "space_group": "P4/mbm", "property": "orbital make-up of the electronic states", "method": {"name": "r²SCAN, with Löwdin's projections of the states", "program": "our DFT code", "known_error": "In our tests on 61 crystals, our DFT code and VASP agreed within 0.05 eV on a centre and 1 point on a share nine times in ten, but another choice of orbitals often changes a share by 10 to 60% of itself, and typically moves a centre by 0.1 eV, or by 0.3 for an early metal's d and 0.7 for a metal's p."}, "notes": ["Our DFT code projects the states on free atoms' orbitals, made orthogonal by Löwdin's method, and our own script averages over energy, so counts and shares are approximate.", "A shell's centre is the mean energy of the middle 80% of its filled states, over all its element's atoms, and its marks are the means around their 10% and 90% points. Its count includes its share of the bonds, so a formally empty shell has one too.", "Energies are from the Fermi level, and states are counted down to −12 eV, or −17 for Zr 4d. A shell may have gaps between its marks, so its centre is a mean and needn't be a level. Weight in a distant band can pull a mark far out, and the centre too.", "Densities of states are of both spins, and are converged to about 5%, except beside narrow peaks and in dips. Those at the Fermi level are averaged over about 0.1 eV, so beside a steep edge they take in its tail.", "The rest of the states lies in shells that aren't named, such as most elements' outer s, or in no orbital, as between the atoms. Most metals' empty p shells aren't projected on, so their neighbours' counts and shares take in part of that weight.", "The remaining notes are on the crystal's structure and ground state.", "r²SCAN puts the magnetic metals Cr, Fe and Co too low in energy beside many of their compounds, so one that has been made can seem unstable, most of all where that element is among its competing phases.", "r²SCAN can give a metal moments that are too large, or that the real one lacks, and can choose the wrong order."], "caution": "The crystal's structure or ground state is in some doubt; see the notes after the results.", "structure": {"cell": {"a": 6.99, "c": 3.276}, "sites": [["Zr", "4g", 0.1797, 0.6797, 0], ["Co", "4h", 0.3814, 0.8814, 0.5], ["Pd", "2b", 0, 0, 0.5]], "relaxed_in": "r²SCAN", "starting_structure": "a calculated one from the Alexandria database"}, "values": {"filled_shells": {"Zr 4d": {"electrons_per_atom": 3.1, "centre_eV": -2.39, "lower_mark_eV": -4.3, "upper_mark_eV": -0.5}, "Co 3d": {"electrons_per_atom": 7.8, "centre_eV": -2.13, "lower_mark_eV": -3.7, "upper_mark_eV": -0.9}, "Pd 4d": {"electrons_per_atom": 9.2, "centre_eV": -3.22, "lower_mark_eV": -4.2, "upper_mark_eV": -1.6}}, "states_at_the_fermi_level_per_eV_per_atom": 0.6, "mean_states_per_eV_per_atom_in_ranges_from_the_fermi_level": {"−1.5 to 0 eV": 1.11, "−0.3 to 0 eV": 0.65, "0 to 0.3 eV": 0.62, "0 to 1.5 eV": 0.79}, "shares_at_the_fermi_level_percent": {"Zr 4d": 46, "Co 3d": 26, "Pd 4d": 5, "the rest": 23}, "states_at_the_fermi_level_per_eV_per_atom_of_its_element": {"Zr 4d": 0.69, "Co 3d": 0.4, "Pd 4d": 0.14}}, "ground_state": {"method": "r²SCAN", "program": "our DFT code", "energy_above_hull_meV_per_atom": 85, "magnetic_order": "antiferromagnetic", "kind_of_order_is_decided_in_this_method": false}, "notes_on_the_results": {"notes": ["Within 1.5 eV of the Fermi level the density of states, per eV and atom and averaged over about 0.1 eV, is highest (1.88) at −1.20 eV. Within 1.5 eV of the Fermi level it is lowest (0.58) at −0.65 eV.", "The remaining notes are on the crystal's structure and ground state.", "The magnetic order is undecided, since the lowest states are too close to rank with confidence."]}, "run_times": {"this_property": ["Our DFT code, r²SCAN single point with density of states (10 atoms, 275 k-points, 2,000-point k-mesh for the density of states, spin-polarised): 42 s on 16 vCPUs (AMD EPYC)."]}}